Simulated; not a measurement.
{"series": "Ions by the loss of CO from Ru(CO)ₙ(N2), in the gas", "what_changes": "the number of CO ligands, n", "about": "These values are gathered from the members' own records, and the series may have further members that aren't given here. A pair of members is compared in the methods that have both. The methods disagree on it if two put it in opposite orders, each by more than any stated margin, and it's otherwise too close to tell if one is within that margin. Signs are counted likewise. A percentage is null where the mean size is within the margin. Agreement between methods doesn't show that they're right.", "quantities": [{"quantity": "the threshold at 0 K of dissociative ionisation, in eV", "methods_and_checks": ["A threshold is the least energy that an electron has to bring for the parts at rest, with no barrier or resonance calculated, and a negative one means that the step gives out energy. Single points in PySCF, in a triple-zeta basis with diffuse functions (quadruple zeta for CCSD(T)), on ωB97X-D3(BJ) structures, with a shared spin–orbit shift and, unless the value is vertical, zero-point energy. A member may never have been made. Each ion has the lowest form that any start reached. Other isomers weren't searched for, and may lie lower. The check that follows covers only the members that are marked as within it. On 16 measured thresholds of dissociative ionisation (of halomethanes, three hydrides and three carbonyls), ωB97M-V is off by a mean of 0.25 eV (2.1%), which passes the limit of 3% that was set beforehand, as do its trends."], "members": [{"member": "e⁻ + Ru(CO)(N2) → Ru(N2)⁺ + CO + 2 e⁻", "note": "CCSD(T) is unsure, since its triples move it by 0.63 eV for this value.", "ωB97M-V": 8.89, "PBE0-D3(BJ)": 9.53, "r²SCAN-D4": 10.01, "B2GP-PLYP-D3(BJ)": 9.48, "CCSD(T)": 9.21}, {"member": "e⁻ + Ru(CO)2(N2) → Ru(CO)(N2)⁺ + CO + 2 e⁻", "note": "ωB97M-V is 0.46 eV from CCSD(T) for this value, so the main value is unsure. CCSD(T) is unsure, since its triples move it by 0.90 eV for this value.", "ωB97M-V": 8.79, "PBE0-D3(BJ)": 9.33, "r²SCAN-D4": 9.77, "B2GP-PLYP-D3(BJ)": 9.67, "CCSD(T)": 9.26}, {"member": "e⁻ + Ru(CO)3(N2) → Ru(CO)2(N2)⁺ + CO + 2 e⁻", "note": "ωB97M-V is 0.45 eV from CCSD(T) for this value, so the main value is unsure. CCSD(T) is unsure, since its triples move it by 0.65 eV for this value.", "ωB97M-V": 8.57, "PBE0-D3(BJ)": 9.1, "r²SCAN-D4": 9.4, "B2GP-PLYP-D3(BJ)": 9.43, "CCSD(T)": 9.03}, {"member": "e⁻ + Ru(CO)4(N2) → Ru(CO)3(N2)⁺ + CO + 2 e⁻", "note": "ωB97M-V lies 0.50 eV outside the other functionals' range for this value, so the main value is unsure. In smaller compounds of transition metals where it did so, CCSD(T) usually lay towards the others.", "ωB97M-V": 8.12, "PBE0-D3(BJ)": 8.62, "r²SCAN-D4": 8.94, "B2GP-PLYP-D3(BJ)": 8.89}], "agreement": {"margin": 0.05, "all methods": {"on_each_member's_sign": {"agree": 4, "disagree": 0}, "on_each_pair's_order": {"agree": 4, "disagree": 1, "too_close_to_tell": 1}}, "PBE0-D3(BJ) against ωB97M-V": {"on_each_member's_sign": {"agree": 4, "disagree": 0}, "on_each_pair's_order": {"agree": 6, "disagree": 0}, "mean_difference": 0.552, "mean_absolute_difference_as_percent_of_the_mean_size": 6.4, "mean_absolute_difference_in_changes_between_members_as_percent_of_their_mean_size": 17.0}, "r²SCAN-D4 against ωB97M-V": {"on_each_member's_sign": {"agree": 4, "disagree": 0}, "on_each_pair's_order": {"agree": 6, "disagree": 0}, "mean_difference": 0.938, "mean_absolute_difference_as_percent_of_the_mean_size": 10.9, "mean_absolute_difference_in_changes_between_members_as_percent_of_their_mean_size": 41.5}, "B2GP-PLYP-D3(BJ) against ωB97M-V": {"on_each_member's_sign": {"agree": 4, "disagree": 0}, "on_each_pair's_order": {"agree": 4, "disagree": 1, "too_close_to_tell": 1}, "mean_difference": 0.775, "mean_absolute_difference_as_percent_of_the_mean_size": 9.0, "mean_absolute_difference_in_changes_between_members_as_percent_of_their_mean_size": 37.9}, "CCSD(T) against ωB97M-V": {"on_each_member's_sign": {"agree": 3, "disagree": 0}, "on_each_pair's_order": {"agree": 2, "disagree": 0, "too_close_to_tell": 1}, "mean_difference": 0.417, "mean_absolute_difference_as_percent_of_the_mean_size": 4.8, "mean_absolute_difference_in_changes_between_members_as_percent_of_their_mean_size": 46.9}}}, {"quantity": "the threshold at 0 K of dissociative attachment, with the electron on what remains, in eV", "methods_and_checks": ["A threshold is the least energy that an electron has to bring for the parts at rest, with no barrier or resonance calculated, and a negative one means that the step gives out energy. Single points in PySCF, in a triple-zeta basis with diffuse functions (quadruple zeta for CCSD(T)), on ωB97X-D3(BJ) structures, with a shared spin–orbit shift and, unless the value is vertical, zero-point energy. A member may never have been made. Each ion has the lowest form that any start reached. Other isomers weren't searched for, and may lie lower. Thresholds of attachment aren't checked against measurements."], "members": [{"member": "e⁻ + Ru(CO)(N2) → Ru(N2)⁻ + CO", "note": "In ωB97M-V, Ru(N2)⁻ is a mixture of spins (⟨S²⟩ is 1.14, against 0.75 for a pure doublet), and no energy is corrected for that.", "ωB97M-V": 1.39, "PBE0-D3(BJ)": 1.47, "r²SCAN-D4": 1.39, "B2GP-PLYP-D3(BJ)": 1.42, "CCSD(T)": 1.11}, {"member": "e⁻ + Ru(CO)2(N2) → Ru(CO)(N2)⁻ + CO", "ωB97M-V": 0.48, "PBE0-D3(BJ)": 0.57, "r²SCAN-D4": 0.53, "B2GP-PLYP-D3(BJ)": 0.5, "CCSD(T)": 0.41}, {"member": "e⁻ + Ru(CO)3(N2) → Ru(CO)2(N2)⁻ + CO", "ωB97M-V": 0.29, "PBE0-D3(BJ)": 0.22, "r²SCAN-D4": 0.1, "B2GP-PLYP-D3(BJ)": 0.1, "CCSD(T)": 0.13}, {"member": "e⁻ + Ru(CO)4(N2) → Ru(CO)3(N2)⁻ + CO", "ωB97M-V": -0.23, "PBE0-D3(BJ)": -0.38, "r²SCAN-D4": -0.54, "B2GP-PLYP-D3(BJ)": -0.45}], "agreement": {"margin": 0.05, "all methods": {"on_each_member's_sign": {"agree": 4, "disagree": 0}, "on_each_pair's_order": {"agree": 6, "disagree": 0}}, "PBE0-D3(BJ) against ωB97M-V": {"on_each_member's_sign": {"agree": 4, "disagree": 0}, "on_each_pair's_order": {"agree": 6, "disagree": 0}, "mean_difference": -0.0125, "mean_absolute_difference_as_percent_of_the_mean_size": 16.3, "mean_absolute_difference_in_changes_between_members_as_percent_of_their_mean_size": 17.2}, "r²SCAN-D4 against ωB97M-V": {"on_each_member's_sign": {"agree": 4, "disagree": 0}, "on_each_pair's_order": {"agree": 6, "disagree": 0}, "mean_difference": -0.112, "mean_absolute_difference_as_percent_of_the_mean_size": 23.0, "mean_absolute_difference_in_changes_between_members_as_percent_of_their_mean_size": 25.1}, "B2GP-PLYP-D3(BJ) against ωB97M-V": {"on_each_member's_sign": {"agree": 4, "disagree": 0}, "on_each_pair's_order": {"agree": 6, "disagree": 0}, "mean_difference": -0.09, "mean_absolute_difference_as_percent_of_the_mean_size": 19.2, "mean_absolute_difference_in_changes_between_members_as_percent_of_their_mean_size": 19.0}, "CCSD(T) against ωB97M-V": {"on_each_member's_sign": {"agree": 3, "disagree": 0}, "on_each_pair's_order": {"agree": 3, "disagree": 0}, "mean_difference": -0.17, "mean_absolute_difference_as_percent_of_the_mean_size": 23.6, "mean_absolute_difference_in_changes_between_members_as_percent_of_their_mean_size": 19.1}}}]}